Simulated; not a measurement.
{"material": "amorphous SiO₂/largely crystalline HfO₂ with an oxide layer of 75% Gd and 25% Zr", "family": "dipole layers between amorphous silica and largely crystalline hafnia", "design": {"dopant": "Zr", "codopant": "Gd", "share": 75}, "added_cations_1e14_per_cm2": {"Gd": 5.44, "Zr": 1.81}, "method": "Learned potentials made this structure. NEP89 quenched the two films, and PET-MAD relaxed them, and then, with every mass set to 25 u, melted the middle of the stack at 5000 K, held it at 3200 K for 4.5 ps, cooled it to 1400 K in 9 ps and then to 100 K, and relaxed it. r²SCAN in VASP at 420 eV (PAW, Γ point, dipole correction) then relaxed it for up to 12 steps, towards 0.12 eV/Å. Atoms tagged 0 stayed where the potentials put them, and those tagged 2 moved as one body. A threshold shift is the vacuum step of a blank, which is the same stack with a layer of HfO₂, less this stack's. The learned potential is poor for open 4f shells, so it melted Y in place of Gd, and only the DFT relaxation tells the two apart. There Gd is trivalent, with its 4f electrons held in the core, so their levels are left out of the gap. Our DFT code has no PAW file of Eu, Gd or Yb with 4f in the core, so VASP calculated these cells. The undoped ones are our DFT code's.", "check_against_measurements": "This method missed its check: for six elements, differences between mean shifts were 0.32 V off, where 0.25 was allowed and predicting no change gives 0.44. That supports a large change's direction, and not its size. The other quantities are unchecked. Measured with Gd alone, in other stacks: about −0.35 V from a cap of unknown dose, though +0.11 V without the gate's silicon overlayer (Caraveo-Frescas et al., Applied Physics Letters, 2012). No measured shift was compared for Zr.", "limits": "There is no silicon channel, gate metal or fixed charge, and the layer was put at the interface by hand. The potentials have no explicit long-range electrostatics. PET-MAD's energies favour large dipoles more than r²SCAN's do, so it probably exaggerates differences between layers. The slab's free faces can set its gap. The melt's height is fixed by an assumed volume for each oxide, which the added thickness mostly repeats.", "note": "This is one small glass. Its step scatters from glass to glass by 0.6 to 1.2 V, depending on the layer, so only the mean of many is a prediction. A state's shares are of its weight inside VASP's PAW spheres, and another division would give other shares.", "zero_of_the_shifts": "The blank only adds HfO₂ to HfO₂, which should shift nothing, yet its vacuum step lies 0.26 ± 0.05 V from that of the stack with no layer, for an unknown cause. So the zero of these shifts is unsure by about that much, and those from the blank were mostly more negative than the measured ones. This layer's mean shift is negative from the blank and positive from the stack with no layer, so the calculation doesn't show which way it moves a threshold.", "threshold_shift_of_all_cells_V": {"mean": -0.244, "standard_error": 0.07, "cells": 128, "mean_from_the_stack_with_no_layer": 0.021}, "r2SCAN": {"vacuum_step_hafnia_less_silica_eV": -1.494, "slab_gap_eV": 3.98, "highest_filled_state_shares": {"O": 0.94, "Si": 0.0, "Hf": 0.0, "Gd": 0.05, "Zr": 0.01}, "lowest_empty_state_shares": {"O": 0.15, "Si": 0.0, "Hf": 0.85, "Gd": 0.0, "Zr": 0.0}, "threshold_shift_V": -0.328, "largest_force_left_eV_per_angstrom": 0.41, "dopants": {"Gd": {"effective_coordination_number": 5.54, "oxygen_bond_angstrom": 2.308, "share_of_its_oxygens_on_Si": 0.68, "share_of_its_oxygens_on_Hf": 0.32}, "Zr": {"effective_coordination_number": 4.72, "oxygen_bond_angstrom": 2.029, "share_of_its_oxygens_on_Si": 0.45, "share_of_its_oxygens_on_Hf": 0.27}}, "Si_O_Si_bridges": 37, "oxygens_on_one_Si": 22, "O_O_bonds": 0}, "structure_from_the_learned_potentials": {"cell_angstrom": [10.5, 10.5, 29.0], "elements": "O O Si O O O O O O Si Si Si Si O O Si O Si O O O Si Si O O Si O O Si O O O O Si O Si Si O O Si O O O O O O O O Si O O O Si O O O O Si Si Si Si O Si Si O O O O O Si O O Hf O O Hf O Hf Hf O O O Hf Hf O O Hf O Hf O Hf O O O Hf O Hf O O O O O Hf O O O O O O O O O O O O O O O O Hf O O Hf Hf O O O Hf O O Hf Hf O O O Hf O O Hf Hf O Hf Hf Hf O Gd O O O O O Gd O Gd Zr Zr Gd O O Gd O O Gd O O", "tags": "110010010100100011101110111010101001111001101001011001010110000100111010212121212121211122222212111112212222111211112111111211222211222212212122111111111111111111111", "positions_angstrom": [[0.499, 4.813, 12.751], [4.52, 8.628, 9.875], [0.344, 5.976, 6.148], [9.718, 9.804, 5.336], [4.684, 2.359, 10.378], [4.152, 6.838, 7.834], [7.251, 0.693, 5.22], [0.966, 7.386, 12.239], [0.529, 8.757, 7.455], [8.206, 9.275, 10.438], [0.458, 9.596, 8.827], [3.5, 6.407, 6.407], [3.255, 1.882, 10.88], [6.832, 5.11, 6.698], [0.654, 3.058, 7.879], [5.507, 4.121, 6.566], [7.129, 10.311, 9.694], [1.55, 8.801, 11.62], [7.828, 5.686, 9.046], [6.113, 8.684, 7.84], [2.098, 2.315, 9.869], [5.54, 3.564, 9.671], [8.086, 6.21, 10.548], [4.323, 5.068, 5.95], [9.686, 6.132, 10.838], [4.27, 9.466, 11.272], [7.771, 10.18, 17.522], [5.189, 3.599, 8.074], [0.648, 2.109, 9.196], [5.562, 2.706, 5.694], [7.322, 5.482, 11.765], [8.28, 10.356, 7.424], [5.498, 9.751, 12.242], [6.818, 10.139, 8.107], [4.544, 0.043, 5.304], [0.422, 4.666, 16.018], [2.45, 2.253, 15.98], [6.173, 7.212, 13.693], [9.531, 9.247, 9.548], [5.759, 1.071, 5.857], [3.595, 9.379, 7.454], [5.662, 4.348, 13.514], [4.999, 4.921, 10.403], [9.48, 6.137, 7.077], [10.318, 1.257, 16.368], [8.721, 3.647, 7.428], [3.735, 7.748, 5.445], [1.457, 9.018, 10.011], [0.486, 8.895, 5.82], [3.316, 5.734, 12.941], [7.598, 7.789, 10.609], [1.92, 6.02, 6.625], [4.563, 8.34, 8.258], [7.393, 2.131, 13.255], [1.916, 9.595, 5.376], [7.038, 3.109, 9.986], [0.292, 7.362, 5.251], [5.723, 7.194, 15.3], [6.403, 10.078, 16.675], [8.717, 0.44, 5.952], [3.476, 9.358, 5.826], [0.119, 4.393, 5.669], [10.071, 3.192, 6.663], [10.298, 6.235, 12.338], [9.642, 1.796, 5.95], [0.574, 0.648, 8.451], [3.385, 0.276, 10.947], [3.13, 8.542, 12.08], [2.148, 1.312, 14.718], [8.234, 5.179, 7.565], [0.944, 9.95, 12.552], [5.866, 0.78, 7.454], [6.637, 5.877, 22.253], [6.568, 0.415, 20.188], [4.888, 6.991, 21.962], [6.573, 4.473, 17.226], [6.635, 4.504, 23.725], [4.066, 1.972, 18.4], [1.389, 3.214, 23.353], [1.116, 8.776, 15.332], [3.139, 4.504, 23.724], [9.532, 8.296, 19.842], [8.388, 8.464, 23.349], [1.139, 8.796, 19.784], [1.39, 9.719, 21.766], [1.172, 7.032, 18.622], [8.899, 3.564, 19.818], [10.274, 1.901, 13.52], [3.136, 5.877, 22.25], [3.137, 9.754, 23.725], [10.138, 0.631, 22.249], [10.138, 4.507, 23.726], [3.138, 2.064, 23.78], [6.638, 7.313, 23.778], [1.384, 4.892, 19.42], [1.389, 4.468, 21.769], [1.261, 3.09, 13.318], [8.726, 1.804, 18.837], [2.116, 1.755, 17.504], [4.042, 2.519, 16.186], [5.689, 3.186, 18.669], [8.386, 4.469, 21.77], [8.388, 3.213, 23.353], [9.952, 5.517, 20.116], [10.138, 2.065, 23.777], [3.137, 7.313, 23.776], [4.888, 1.742, 21.962], [10.138, 7.316, 23.777], [8.379, 10.036, 11.834], [0.299, 3.039, 19.608], [8.195, 4.718, 18.353], [8.386, 9.718, 21.765], [9.0, 10.162, 14.58], [10.275, 0.218, 20.088], [6.323, 8.612, 15.9], [3.134, 3.586, 19.146], [8.387, 6.993, 21.961], [3.688, 0.75, 19.899], [6.637, 5.74, 20.183], [8.239, 10.062, 19.51], [0.873, 6.196, 15.659], [5.141, 10.428, 17.711], [0.296, 7.779, 16.981], [6.637, 0.628, 22.252], [10.018, 2.263, 10.304], [0.698, 9.624, 18.007], [10.137, 9.757, 23.719], [1.389, 8.464, 23.349], [4.887, 9.715, 21.768], [1.389, 1.745, 21.962], [8.263, 6.862, 19.258], [0.189, 1.284, 18.306], [4.889, 4.466, 21.767], [6.638, 2.063, 23.778], [6.638, 9.754, 23.724], [4.888, 8.461, 23.351], [8.977, 7.236, 17.414], [8.387, 1.744, 21.961], [3.137, 0.628, 22.253], [4.758, 4.892, 19.622], [1.387, 6.993, 21.96], [4.928, 9.538, 19.66], [10.137, 5.879, 22.253], [4.889, 3.212, 23.351], [3.159, 8.688, 19.694], [8.555, 1.83, 15.178], [6.871, 3.245, 15.715], [6.712, 5.989, 15.818], [5.125, 5.649, 17.879], [2.904, 2.504, 12.352], [9.22, 6.659, 13.443], [8.138, 1.809, 11.206], [6.848, 8.418, 19.414], [2.43, 7.13, 14.227], [5.103, 5.686, 12.227], [0.439, 10.455, 14.438], [7.194, 9.354, 13.586], [1.663, 3.648, 15.352], [0.704, 4.486, 17.573], [7.777, 5.124, 14.015], [6.422, 0.522, 15.326], [4.15, 7.166, 15.458], [5.448, 2.353, 14.251], [9.544, 4.162, 15.35], [3.069, 5.849, 20.18]]}, "structure_after_r2SCAN": {"cell_angstrom": [10.5, 10.5, 29.0], "elements": "O O Si O O O O O O Si Si Si Si O O Si O Si O O O Si Si O O Si O O Si O O O O Si O Si Si O O Si O O O O O O O O Si O O O Si O O O O Si Si Si Si O Si Si O O O O O Si O O Hf O O Hf O Hf Hf O O O Hf Hf O O Hf O Hf O Hf O O O Hf O Hf O O O O O Hf O O O O O O O O O O O O O O O O Hf O O Hf Hf O O O Hf O O Hf Hf O O O Hf O O Hf Hf O Hf Hf Hf O Gd O O O O O Gd O Gd Zr Zr Gd O O Gd O O Gd O O", "tags": "110010010100100011101110111010101001111001101001011001010110000100111010212121212121211122222212111112212222111211112111111211222211222212212122111111111111111111111", "positions_angstrom": [[0.183, 4.743, 12.582], [4.546, 8.493, 9.885], [0.344, 5.976, 6.148], [9.718, 9.804, 5.336], [5.016, 2.174, 10.385], [4.152, 6.838, 7.834], [7.251, 0.693, 5.22], [0.876, 7.328, 12.083], [0.529, 8.757, 7.455], [8.208, 9.354, 10.407], [0.458, 9.596, 8.827], [3.5, 6.407, 6.407], [3.484, 1.783, 10.636], [6.832, 5.11, 6.698], [0.654, 3.058, 7.879], [5.507, 4.121, 6.566], [7.108, 10.327, 9.673], [1.525, 8.721, 11.486], [7.714, 5.835, 8.943], [6.113, 8.684, 7.84], [2.567, 2.159, 9.37], [5.715, 3.47, 9.615], [7.984, 6.28, 10.456], [4.323, 5.068, 5.95], [9.586, 6.145, 10.67], [4.29, 9.373, 11.251], [7.671, 10.158, 17.055], [5.189, 3.599, 8.074], [0.976, 2.101, 9.13], [5.562, 2.706, 5.694], [7.177, 5.485, 11.576], [8.28, 10.356, 7.424], [5.521, 9.682, 12.199], [6.818, 10.139, 8.107], [4.544, 0.043, 5.304], [0.3, 4.473, 15.601], [2.326, 2.175, 15.471], [5.869, 7.068, 13.399], [9.54, 9.266, 9.545], [5.759, 1.071, 5.857], [3.595, 9.379, 7.454], [5.466, 4.237, 13.302], [4.981, 4.756, 10.279], [9.48, 6.137, 7.077], [10.368, 1.121, 15.915], [8.721, 3.647, 7.428], [3.735, 7.748, 5.445], [1.515, 8.924, 9.877], [0.486, 8.895, 5.82], [3.072, 5.552, 12.616], [7.591, 7.884, 10.7], [1.92, 6.02, 6.625], [4.563, 8.34, 8.258], [7.489, 2.453, 13.032], [1.916, 9.595, 5.376], [7.27, 3.158, 9.892], [0.292, 7.362, 5.251], [5.598, 7.019, 15.032], [6.292, 9.959, 16.226], [8.717, 0.44, 5.952], [3.476, 9.358, 5.826], [0.119, 4.393, 5.669], [10.071, 3.192, 6.663], [10.148, 6.244, 12.191], [9.642, 1.796, 5.95], [0.574, 0.648, 8.451], [3.468, 0.19, 10.812], [3.084, 8.493, 12.026], [2.085, 1.201, 14.214], [8.234, 5.179, 7.565], [0.844, 9.942, 12.239], [5.866, 0.78, 7.454], [6.522, 5.773, 21.723], [6.485, 0.307, 19.672], [4.773, 6.886, 21.432], [6.463, 4.336, 16.818], [6.52, 4.4, 23.195], [3.95, 1.88, 17.9], [1.274, 3.109, 22.823], [1.033, 8.653, 14.961], [3.024, 4.4, 23.194], [9.444, 8.172, 19.372], [8.273, 8.359, 22.819], [1.069, 8.605, 19.29], [1.276, 9.614, 21.236], [1.051, 6.892, 18.132], [8.832, 3.488, 19.299], [10.102, 1.803, 13.184], [3.022, 5.773, 21.72], [3.022, 9.65, 23.195], [10.023, 0.526, 21.719], [10.023, 4.402, 23.196], [3.023, 1.959, 23.249], [6.523, 7.209, 23.248], [1.31, 4.75, 18.954], [1.274, 4.364, 21.239], [1.065, 2.94, 12.649], [8.701, 1.886, 18.09], [2.035, 1.668, 17.019], [3.921, 2.442, 15.706], [5.569, 3.064, 18.26], [8.271, 4.364, 21.24], [8.273, 3.109, 22.822], [9.862, 5.403, 19.616], [10.023, 1.961, 23.247], [3.022, 7.209, 23.245], [4.773, 1.638, 21.432], [10.023, 7.212, 23.247], [8.42, 10.165, 11.762], [0.221, 2.922, 19.203], [8.098, 4.685, 17.905], [8.271, 9.614, 21.235], [8.946, 9.955, 14.391], [10.062, 0.193, 19.592], [6.246, 8.439, 15.579], [3.024, 3.458, 18.702], [8.272, 6.889, 21.431], [3.577, 0.635, 19.389], [6.507, 5.651, 19.681], [8.134, 9.892, 19.03], [0.67, 6.043, 15.308], [5.022, 10.321, 17.235], [0.134, 7.686, 16.532], [6.522, 0.523, 21.722], [10.756, 2.412, 10.595], [0.59, 9.504, 17.591], [10.022, 9.652, 23.188], [1.274, 8.359, 22.819], [4.772, 9.611, 21.238], [1.274, 1.641, 21.432], [8.154, 6.74, 18.792], [0.131, 1.226, 17.868], [4.774, 4.362, 21.237], [6.524, 1.959, 23.248], [6.523, 9.65, 23.194], [4.773, 8.357, 22.821], [8.816, 7.191, 16.972], [8.272, 1.64, 21.431], [3.022, 0.524, 21.723], [4.633, 4.765, 19.136], [1.272, 6.889, 21.43], [4.812, 9.434, 19.152], [10.022, 5.774, 21.723], [4.774, 3.108, 22.821], [3.069, 8.564, 19.195], [8.396, 1.638, 15.048], [6.642, 3.03, 15.418], [6.653, 5.833, 15.446], [4.974, 5.487, 17.399], [2.921, 2.484, 11.99], [8.998, 6.738, 13.213], [8.47, 1.896, 11.207], [6.752, 8.315, 18.918], [2.356, 6.958, 14.031], [4.911, 5.587, 12.042], [0.356, 10.382, 14.162], [7.335, 8.888, 13.301], [1.485, 3.512, 14.814], [0.674, 4.247, 17.136], [7.686, 4.773, 13.671], [6.324, 0.367, 14.876], [4.048, 6.976, 15.305], [5.304, 2.147, 13.773], [9.344, 3.981, 15.129], [2.959, 5.745, 19.681]]}, "run_times": ["melt and quench of 2 cells with the learned potential PET-MAD, 64 runs (165 atoms): 2,067 to 12,737 s each on 4 vCPUs (AMD EPYC, Intel Xeon).", "r²SCAN relaxation in VASP, 128 runs (165 atoms): 1,001 to 4,158 s each on 16 vCPUs (AMD EPYC, Intel Xeon).", "HSE06 single point in VASP, 4 runs (165 atoms): 1,374 to 1,859 s each on 16 vCPUs (AMD EPYC, Intel Xeon)."]}